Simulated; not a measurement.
{"material": "PdH on Ge(111)", "family": "metallic compounds on silicon and germanium", "design": {"semiconductor": "Ge", "face": "(111)", "contact": "PdH"}, "name": "PdH on Ge(111)", "semiconductor": "Ge", "semiconductor_face": "(111)", "contact": "PdH", "contact_structure": "relaxed from COD 1539199", "contact_space_group": "Fm-3m", "spin": "none, so any magnetic order is left out", "terminating_element": null, "segregated_element": null, "method": "Periodic cells of alternating semiconductor and contact, each with two interfaces and its own orientation of the contact, which takes the strain. The learned potential PET-MAD chose each cell's endings and arrangement. Our DFT code then relaxed all but the semiconductor's middle in r²SCAN (PAW, 480 eV). A barrier joins r²SCAN's Fermi level to the bulk's HSE06 band edges through the electrostatic potential in that middle, with spin–orbit coupling in the valence edge. It and the interface energy are means of the cell's two interfaces. The interface energy is against the bulk semiconductor and the strained contact, whose strain energy is the learned potential's, at the chemical potentials given, which are in the middle of any range that is left free, and against the pure element for any added atoms. That with no reservoir has each cell at the potentials that favour it least, of those that the two crystals allow. A relaxation has settled once its forces are under 0.12 eV/Å and the next step promises under 0.03 eV, or once they are under 0.35 eV/Å and two steps have gained under 0.03 eV.", "check_against_measurements": {"summary": "This method failed its comparison with measurements on such contacts. Against published barriers of 12 compound contacts on Si and Ge, half of them sputtered nitrides and most with one reading, it was 0.30 eV off (root mean square). The difference between two contacts was 0.36 eV off, which is worse than the 0.26 eV of predicting none, and had the right sign in only 7 of 18 pairs that differ by 0.2 eV or more. Three of the nitrides, including the worst miss, had an amorphous layer at the interface, which the calculation lacks, but it fails without them too. SiGe and interface energies are unchecked. So these values are this method's, and aren't known to be a real contact's.", "properties": {}}, "known_limit": "In the comparison with measurements, six of the seven contacts on Ge whose electron barriers were calculated under 0.35 eV measure 0.49 to 0.60 eV. So a low calculated electron barrier on Ge, or a high one for holes, is probably not a real contact's.", "notes": ["every interface is clean and at 0 K; the search lets the outer 3 to 4 Å of each crystal mix, which for a reactive metal can take up most or all of the contact, as that may be only 11 Å thick", "the search is short and can miss the lowest arrangement, and the barriers have no image lowering or band bending", "the k-mesh is shifted to leave out the zone's centre, so states at a band's very edge aren't sampled; a negative barrier means that the Fermi level lies in the band, and its size is rough", "VASP supplied the band edges' small steps from the k-mesh to the true extrema, and the spin–orbit shift"], "caution": "Some of these results are doubtful; see the notes after them.", "electron_barrier_eV": 0.6, "hole_barrier_eV": 0.05, "hse06_band_gap_eV": 0.65, "interface_energy_J_per_m2": -0.36, "interface_energy_with_no_reservoir_J_per_m2": -0.27, "values_are": "means over the cells", "cells_without_a_result": 0, "barrier_standard_error_eV": 0.07, "barrier_standard_error_is": "from the 0.14 eV by which such a contact's cells usually scatter", "chemical_potentials_against_the_elements_eV": {"Ge": 0.0, "Pd": -0.07, "H": -0.07}, "cells": [{"contact_face": "(111)", "contact_strains_percent": [1.6, 1.6], "area_angstrom2": 97.6, "formula": "H65Ge105Pd81", "electron_barrier_eV": 0.66, "hole_barrier_eV": -0.01, "interface_energy_J_per_m2": -0.33, "depth_of_the_deepest_atom_whose_bonding_differs_from_the_bulks_angstrom": 4.1, "k_mesh": [4, 4, 1], "largest_force_eV_per_angstrom": 0.043, "relaxation_settled": true, "thickest_mixed_layer_angstrom": 3.7, "contact_atoms": 146, "contact_atoms_over_3.6_angstrom_from_the_semiconductors": 70, "structure_from_the_learned_potential": {"lattice_angstrom": [[-2.007, 10.427, 0.0], [-8.027, -6.951, 0.0], [0.413, 0.41, 38.715]], "species": ["H", "H", "H", "H", "H", "H", "H", "H", "H", "H", "H", "H", "H", "H", "H", "H", "H", "Pd", "H", "Pd", "H", "Pd", "Pd", "H", "H", "Pd", "Pd", "Pd", "Pd", "Pd", "H", "H", "H", "Pd", "Pd", "H", "Pd", "Pd", "Ge", "Ge", "Ge", "Ge", "Ge", "Pd", "Pd", "Pd", "Pd", "Pd", "Ge", "Pd", "Pd", "Pd", "Pd", "Pd", "Ge", "Ge", "Ge", "Ge", "Pd", "Ge", "Pd", "Ge", "Pd", "Ge", "Ge", "H", "Pd", "Ge", "Ge", "Ge", "Ge", "Ge", "Ge", "Ge", "Ge", "Ge", "Ge", "Ge", "Ge", "Ge", "Ge", "Ge", "Ge", "Ge", "Ge", "Ge", "Ge", "Ge", "Ge", "Ge", "Ge", "Ge", "Ge", "Ge", "Ge", "Ge", "Ge", "Ge", "Ge", "Ge", "Ge", "Ge", "Ge", "Ge", "Ge", "Ge", "Ge", "Ge", "Ge", "Ge", "Ge", "Ge", "Ge", "Ge", "Ge", "Ge", "Ge", "Ge", "Ge", "Ge", "Ge", "Ge", "Ge", "Ge", "Ge", "Ge", "Ge", "Ge", "Ge", "Ge", "Ge", "Ge", "Ge", "Ge", "Ge", "Ge", "Ge", "Ge", "Ge", "Ge", "Ge", "Ge", "Ge", "Ge", "Ge", "Ge", "Ge", "Ge", "Ge", "Ge", "Ge", "Pd", "Pd", "Pd", "Pd", "Pd", "Pd", "Ge", "Ge", "Ge", "Pd", "Ge", "Ge", "Ge", "Pd", "Pd", "Pd", "Pd", "Pd", "Pd", "Pd", "Pd", "Ge", "Pd", "H", "H", "H", "H", "H", "H", "Pd", "H", "H", "H", "H", "Pd", "Pd", "H", "Pd", "Pd", "Pd", "Pd", "Pd", "Pd", "Pd", "Pd", "Pd", "H", "H", "H", "H", "H", "H", "H", "H", "H", "H", "H", "H", "H", "H", "H", "Pd", "Pd", "Pd", "Pd", "Pd", "Pd", "Pd", "Pd", "Pd", "Pd", "Pd", "Pd", "Pd", "H", "H", "H", "H", "H", "H", "H", "H", "H", "H", "H", "H", "H", "Pd", "Pd", "Pd", "Pd", "Pd", "Pd", "Pd", "Pd", "Pd", "Pd", "Pd", "Pd", "Pd"], "cartesian_positions_angstrom": [[-7.716, -4.023, -18.158], [-7.032, 1.165, -18.218], [-5.386, 3.602, -18.258], [-4.277, 0.945, -18.006], [-2.436, 3.353, -18.277], [-2.965, -1.698, -18.165], [-2.107, 8.47, -18.132], [-6.644, 6.257, -18.174], [-5.781, -1.596, -18.134], [-3.69, 5.812, -18.075], [-1.156, 0.594, -18.106], [-8.395, 3.969, -18.009], [-8.817, -1.294, -18.027], [-8.524, 2.222, -16.85], [-4.994, 7.03, -16.817], [-7.487, -2.525, -16.543], [-2.491, 1.726, -16.649], [-2.48, 3.494, -16.413], [-6.539, 4.218, -16.381], [-2.992, -1.666, -16.333], [-2.093, 6.765, -16.512], [-2.047, 8.524, -16.289], [-6.477, 6.082, -16.327], [-6.156, -4.71, -16.024], [-7.068, -0.375, -16.286], [-8.322, 3.868, -16.22], [-8.703, -1.219, -16.233], [-1.219, 0.606, -16.251], [-3.654, 5.989, -16.215], [-5.86, -1.818, -16.26], [-4.474, -0.652, -16.138], [-4.102, 3.076, -15.949], [-5.89, 1.691, -15.905], [-4.149, 1.133, -16.05], [-7.732, -3.968, -15.56], [-7.918, -5.752, -15.172], [-5.596, 3.45, -15.025], [-6.57, 0.477, -14.808], [-8.75, 1.292, -14.249], [-2.255, -0.544, -14.234], [-4.94, 5.678, -14.087], [-1.833, 3.759, -14.106], [-6.401, -2.476, -13.881], [-3.934, -2.456, -13.8], [-3.114, 7.592, -13.784], [-7.47, 5.486, -13.814], [-9.873, 3.429, -13.725], [-8.507, -1.104, -13.41], [-4.84, 1.547, -13.37], [-2.461, 1.553, -12.87], [-7.066, 2.526, -12.673], [-7.914, -4.073, -12.655], [-4.075, 3.866, -12.55], [-5.821, -0.511, -12.215], [-2.166, 5.294, -11.694], [-8.523, 4.391, -11.772], [-2.413, 8.404, -11.534], [-3.742, -2.051, -11.449], [-4.24, 6.502, -11.259], [-7.997, 0.616, -11.248], [-5.494, -3.751, -11.125], [-5.995, 4.415, -11.005], [-0.754, 0.37, -10.992], [-3.483, 0.259, -10.935], [-1.622, 2.891, -10.841], [-6.101, -1.993, -11.026], [-7.883, -1.923, -10.71], [-4.012, 6.922, -8.785], [-5.969, -3.511, -8.723], [-8.014, 0.014, -8.729], [-2.041, 10.416, -8.695], [-6.038, 3.534, -8.651], [-3.995, 0.053, -8.53], [-2.027, 3.41, -8.469], [-7.983, -2.33, -7.848], [-2.023, 8.085, -7.842], [-3.986, -2.33, -7.808], [-6.04, 1.192, -7.828], [-8.06, 4.623, -7.793], [-4.041, 4.66, -7.784], [-1.972, 1.108, -7.696], [-8.027, -2.317, -5.325], [-2.007, 8.11, -5.325], [-6.02, 1.158, -5.325], [-8.027, 4.634, -5.325], [-2.007, 1.158, -5.325], [-4.013, 4.634, -5.325], [-4.013, -2.317, -5.325], [-6.02, -1.158, -4.506], [-8.027, 2.317, -4.506], [-4.013, 2.317, -4.506], [-6.02, 5.793, -4.506], [-8.027, -4.634, -4.506], [-2.007, 5.793, -4.506], [-2.007, -1.158, -4.506], [-6.02, -1.158, -2.048], [-8.027, 2.317, -2.048], [-4.013, 2.317, -2.048], [-6.02, 5.793, -2.048], [-8.027, -4.634, -2.048], [-2.007, 5.793, -2.048], [-2.007, -1.158, -2.048], [-4.013, 0.0, -1.229], [-6.02, 3.476, -1.229], [-2.007, 3.476, -1.229], [-4.013, 6.951, -1.229], [-6.02, -3.476, -1.229], [-8.027, 0.0, -1.229], [-2.007, 10.427, -1.229], [-4.013, 0.0, 1.229], [-6.02, 3.476, 1.229], [-2.007, 3.476, 1.229], [-4.013, 6.951, 1.229], [-6.02, -3.476, 1.229], [-8.027, 0.0, 1.229], [0.0, 0.0, 1.229], [-2.007, 1.158, 2.048], [-4.013, 4.634, 2.048], [-8.027, -2.317, 2.048], [-2.007, 8.11, 2.048], [-4.013, -2.317, 2.048], [-6.02, 1.158, 2.048], [-8.027, 4.634, 2.048], [-2.007, 1.158, 4.506], [-4.013, 4.634, 4.506], [-8.027, -2.317, 4.506], [-2.007, 8.11, 4.506], [-4.013, -2.317, 4.506], [-6.02, 1.158, 4.506], [-8.027, 4.634, 4.506], [-8.027, -4.634, 5.325], [-2.007, 5.793, 5.325], [-6.02, -1.158, 5.325], [-8.027, 2.317, 5.325], [-2.007, -1.158, 5.325], [-4.013, 2.317, 5.325], [-6.02, 5.793, 5.325], [-6.034, -1.2, 7.795], [-2.021, 5.75, 7.791], [-4.021, 2.323, 7.803], [-2.029, -1.179, 7.79], [-8.08, 2.304, 7.818], [-6.016, 5.806, 7.824], [-7.944, -4.546, 7.842], [-0.094, 0.075, 8.63], [-4.051, -0.003, 8.571], [-8.051, -0.039, 8.578], [-6.042, 3.452, 8.653], [-2.007, 3.443, 8.637], [-3.972, 6.935, 8.706], [-5.878, -3.406, 8.888], [-8.165, 3.593, 10.235], [-2.239, 8.575, 10.412], [-5.54, 1.759, 10.535], [-5.647, 5.081, 10.581], [-1.34, 0.795, 10.752], [-7.229, -4.152, 10.812], [-3.917, -0.254, 11.032], [-8.143, -0.037, 11.047], [-1.855, 3.241, 11.123], [-4.587, -2.739, 11.173], [-4.062, 6.935, 11.295], [-9.732, 3.27, 12.29], [-5.529, 3.388, 12.36], [-6.048, -0.528, 12.351], [-8.522, -2.104, 12.365], [-3.448, 1.767, 12.45], [-7.594, 1.902, 12.483], [-3.458, 4.722, 12.47], [-2.222, -1.314, 12.49], [-7.627, 4.808, 12.636], [-1.962, 7.223, 12.778], [-6.302, -3.154, 12.905], [-0.444, 2.065, 13.245], [-6.715, 0.713, 13.715], [-2.445, 4.157, 13.903], [-3.744, -0.356, 14.092], [-2.301, 1.898, 13.908], [-8.621, -0.766, 14.01], [-3.255, 6.432, 14.178], [-4.331, -2.082, 14.193], [-6.542, 5.048, 14.261], [-4.829, 7.451, 14.132], [-4.948, 2.244, 14.39], [-9.68, 1.541, 14.358], [-9.35, 3.343, 14.735], [-6.395, 3.265, 14.752], [-0.577, 1.097, 14.806], [-4.904, 5.753, 14.771], [-5.198, 0.589, 14.857], [-7.162, -1.832, 14.878], [-2.273, 0.371, 14.854], [-8.142, 0.809, 14.999], [-3.441, 3.06, 14.947], [-1.939, 5.429, 15.003], [-3.342, 8.1, 15.044], [-5.878, -4.412, 15.072], [-5.469, -1.204, 15.358], [-7.327, -3.482, 15.56], [-3.478, 4.424, 16.232], [-4.529, 7.454, 16.495], [-6.425, 4.979, 16.632], [-8.027, 2.374, 16.335], [-1.746, 7.133, 16.679], [-3.842, -0.274, 16.63], [-5.569, -2.954, 16.708], [-7.125, -5.198, 16.65], [-1.061, -0.735, 16.489], [-5.155, 2.298, 16.707], [-6.928, -0.069, 16.678], [-8.885, -2.269, 16.324], [-2.243, 2.02, 16.528], [-6.137, 6.682, 17.34], [-5.459, -1.125, 17.241], [-7.174, -3.51, 17.365], [-0.791, 1.051, 17.268], [-2.577, -1.31, 17.367], [-6.676, 1.593, 17.336], [-8.427, -0.831, 17.414], [-2.038, 3.708, 17.372], [-3.737, 1.348, 17.336], [-7.892, 4.163, 17.334], [-9.63, 1.884, 17.341], [-3.281, 6.426, 17.444], [-4.978, 4.032, 17.261], [-4.747, 5.646, 18.207], [-4.06, -2.071, 18.106], [-5.796, -4.494, 19.083], [-9.474, 3.519, 18.118], [-3.147, 8.035, 19.036], [-5.315, 0.603, 18.932], [-7.017, -1.878, 18.935], [-0.687, 2.691, 18.118], [-2.448, 0.365, 18.979], [-6.64, 3.333, 18.852], [-8.248, 0.835, 19.084], [-1.938, 5.408, 18.338], [-3.53, 2.971, 18.904], [-5.638, -2.834, 19.822], [-6.829, -0.096, 19.804], [-8.492, -2.512, 19.831], [-2.256, 1.995, 19.881], [-3.959, -0.328, 19.82], [-8.05, 2.548, 19.942], [-1.741, 7.111, 19.894], [-3.466, 4.676, 19.772], [-5.152, 2.309, 19.78], [-7.315, -5.19, 19.836], [-1.007, -0.638, 19.791], [-4.651, 7.384, 19.898], [-6.396, 4.917, 19.808]]}, "structure_relaxed_in_r2scan": {"lattice_angstrom": [[-2.007, 10.427, 0.0], [-8.027, -6.951, 0.0], [0.374, 0.408, 38.715]], "species": ["H", "H", "H", "H", "H", "H", "H", "H", "H", "H", "H", "H", "H", "H", "H", "H", "H", "Pd", "H", "Pd", "H", "Pd", "Pd", "H", "H", "Pd", "Pd", "Pd", "Pd", "Pd", "H", "H", "H", "Pd", "Pd", "H", "Pd", "Pd", "Ge", "Ge", "Ge", "Ge", "Ge", "Pd", "Pd", "Pd", "Pd", "Pd", "Ge", "Pd", "Pd", "Pd", "Pd", "Pd", "Ge", "Ge", "Ge", "Ge", "Pd", "Ge", "Pd", "Ge", "Pd", "Ge", "Ge", "H", "Pd", "Ge", "Ge", "Ge", "Ge", "Ge", "Ge", "Ge", "Ge", "Ge", "Ge", "Ge", "Ge", "Ge", "Ge", "Ge", "Ge", "Ge", "Ge", "Ge", "Ge", "Ge", "Ge", "Ge", "Ge", "Ge", "Ge", "Ge", "Ge", "Ge", "Ge", "Ge", "Ge", "Ge", "Ge", "Ge", "Ge", "Ge", "Ge", "Ge", "Ge", "Ge", "Ge", "Ge", "Ge", "Ge", "Ge", "Ge", "Ge", "Ge", "Ge", "Ge", "Ge", "Ge", "Ge", "Ge", "Ge", "Ge", "Ge", "Ge", "Ge", "Ge", "Ge", "Ge", "Ge", "Ge", "Ge", "Ge", "Ge", "Ge", "Ge", "Ge", "Ge", "Ge", "Ge", "Ge", "Ge", "Ge", "Ge", "Ge", "Ge", "Ge", "Ge", "Ge", "Ge", "Pd", "Pd", "Pd", "Pd", "Pd", "Pd", "Ge", "Ge", "Ge", "Pd", "Ge", "Ge", "Ge", "Pd", "Pd", "Pd", "Pd", "Pd", "Pd", "Pd", "Pd", "Ge", "Pd", "H", "H", "H", "H", "H", "H", "Pd", "H", "H", "H", "H", "Pd", "Pd", "H", "Pd", "Pd", "Pd", "Pd", "Pd", "Pd", "Pd", "Pd", "Pd", "H", "H", "H", "H", "H", "H", "H", "H", "H", "H", "H", "H", "H", "H", "H", "Pd", "Pd", "Pd", "Pd", "Pd", "Pd", "Pd", "Pd", "Pd", "Pd", "Pd", "Pd", "Pd", "H", "H", "H", "H", "H", "H", "H", "H", "H", "H", "H", "H", "H", "Pd", "Pd", "Pd", "Pd", "Pd", "Pd", "Pd", "Pd", "Pd", "Pd", "Pd", "Pd", "Pd"], "cartesian_positions_angstrom": [[-7.681, -4.047, -18.183], [-6.995, 1.15, -18.217], [-5.367, 3.585, -18.31], [-4.327, 0.909, -18.044], [-2.438, 3.336, -18.261], [-2.958, -1.681, -18.226], [-2.106, 8.461, -18.103], [-6.647, 6.259, -18.184], [-5.795, -1.557, -18.128], [-3.639, 5.778, -18.076], [-1.155, 0.585, -18.222], [-8.388, 3.945, -18.069], [-8.794, -1.246, -18.006], [-8.518, 2.229, -16.819], [-5.016, 7.014, -16.883], [-7.528, -2.537, -16.493], [-2.513, 1.718, -16.642], [-2.491, 3.494, -16.41], [-6.564, 4.151, -16.376], [-3.02, -1.65, -16.422], [-2.116, 6.748, -16.17], [-2.025, 8.51, -16.25], [-6.485, 6.07, -16.355], [-6.131, -4.719, -15.904], [-7.077, -0.388, -16.215], [-8.343, 3.908, -16.271], [-8.706, -1.213, -16.205], [-1.199, 0.598, -16.38], [-3.683, 5.987, -16.23], [-5.883, -1.818, -16.243], [-4.488, -0.673, -16.136], [-4.093, 2.98, -15.912], [-5.865, 1.659, -15.878], [-4.128, 1.096, -16.025], [-7.764, -3.959, -15.475], [-7.908, -5.798, -15.317], [-5.626, 3.418, -15.034], [-6.582, 0.485, -14.762], [-8.764, 1.393, -14.174], [-2.256, -0.477, -14.336], [-4.989, 5.69, -14.12], [-1.826, 3.784, -14.115], [-6.408, -2.416, -13.846], [-3.937, -2.406, -13.938], [-3.147, 7.592, -13.767], [-7.508, 5.546, -13.834], [-9.905, 3.556, -13.795], [-8.541, -1.056, -13.397], [-4.831, 1.549, -13.327], [-2.449, 1.615, -12.872], [-7.049, 2.576, -12.645], [-7.902, -3.966, -12.532], [-4.15, 3.872, -12.54], [-5.778, -0.475, -12.147], [-2.186, 5.253, -11.666], [-8.543, 4.427, -11.8], [-2.454, 8.392, -11.495], [-3.671, -2.056, -11.575], [-4.263, 6.446, -11.204], [-8.029, 0.67, -11.258], [-5.418, -3.739, -11.098], [-6.031, 4.413, -10.964], [-0.756, 0.396, -11.045], [-3.42, 0.227, -10.934], [-1.682, 2.869, -10.81], [-6.09, -2.066, -10.95], [-7.866, -1.799, -10.672], [-4.001, 6.915, -8.754], [-5.954, -3.539, -8.682], [-8.028, -0.017, -8.697], [-2.051, 10.418, -8.717], [-6.044, 3.523, -8.623], [-4.013, 0.031, -8.542], [-2.025, 3.393, -8.439], [-7.965, -2.364, -7.84], [-2.026, 8.095, -7.845], [-3.982, -2.344, -7.812], [-6.04, 1.175, -7.83], [-8.074, 4.601, -7.788], [-4.036, 4.646, -7.78], [-1.984, 1.081, -7.693], [-8.027, -2.317, -5.325], [-2.007, 8.11, -5.325], [-6.02, 1.158, -5.325], [-8.027, 4.634, -5.325], [-2.007, 1.158, -5.325], [-4.013, 4.634, -5.325], [-4.013, -2.317, -5.325], [-6.02, -1.158, -4.506], [-8.027, 2.317, -4.506], [-4.013, 2.317, -4.506], [-6.02, 5.793, -4.506], [-8.027, -4.634, -4.506], [-2.007, 5.793, -4.506], [-2.007, -1.158, -4.506], [-6.02, -1.158, -2.048], [-8.027, 2.317, -2.048], [-4.013, 2.317, -2.048], [-6.02, 5.793, -2.048], [-8.027, -4.634, -2.048], [-2.007, 5.793, -2.048], [-2.007, -1.158, -2.048], [-4.013, 0.0, -1.229], [-6.02, 3.476, -1.229], [-2.007, 3.476, -1.229], [-4.013, 6.951, -1.229], [-6.02, -3.476, -1.229], [-8.027, 0.0, -1.229], [-2.007, 10.427, -1.229], [-4.013, 0.0, 1.229], [-6.02, 3.476, 1.229], [-2.007, 3.476, 1.229], [-4.013, 6.951, 1.229], [-6.02, -3.476, 1.229], [-8.027, 0.0, 1.229], [0.0, 0.0, 1.229], [-2.007, 1.158, 2.048], [-4.013, 4.634, 2.048], [-8.027, -2.317, 2.048], [-2.007, 8.11, 2.048], [-4.013, -2.317, 2.048], [-6.02, 1.158, 2.048], [-8.027, 4.634, 2.048], [-2.007, 1.158, 4.506], [-4.013, 4.634, 4.506], [-8.027, -2.317, 4.506], [-2.007, 8.11, 4.506], [-4.013, -2.317, 4.506], [-6.02, 1.158, 4.506], [-8.027, 4.634, 4.506], [-8.027, -4.634, 5.325], [-2.007, 5.793, 5.325], [-6.02, -1.158, 5.325], [-8.027, 2.317, 5.325], [-2.007, -1.158, 5.325], [-4.013, 2.317, 5.325], [-6.02, 5.793, 5.325], [-6.03, -1.227, 7.793], [-2.012, 5.752, 7.784], [-4.004, 2.292, 7.799], [-2.035, -1.201, 7.773], [-8.08, 2.29, 7.834], [-5.989, 5.794, 7.809], [-7.936, -4.566, 7.851], [-0.105, 0.05, 8.614], [-4.041, -0.043, 8.557], [-8.034, -0.056, 8.581], [-6.02, 3.445, 8.613], [-2.003, 3.443, 8.617], [-3.949, 6.932, 8.69], [-5.848, -3.447, 8.87], [-8.156, 3.568, 10.194], [-2.201, 8.591, 10.489], [-5.55, 1.83, 10.539], [-5.63, 5.024, 10.589], [-1.354, 0.765, 10.749], [-7.234, -4.161, 10.78], [-3.983, -0.257, 11.019], [-8.165, -0.018, 11.046], [-1.847, 3.219, 11.085], [-4.612, -2.773, 11.166], [-4.055, 6.903, 11.247], [-9.699, 3.298, 12.265], [-5.501, 3.394, 12.393], [-6.088, -0.553, 12.338], [-8.553, -2.104, 12.355], [-3.453, 1.751, 12.434], [-7.562, 1.905, 12.499], [-3.415, 4.706, 12.434], [-2.278, -1.349, 12.439], [-7.605, 4.831, 12.608], [-1.978, 7.175, 12.811], [-6.343, -3.155, 12.875], [-0.47, 2.061, 13.211], [-6.689, 0.673, 13.689], [-2.527, 4.179, 13.942], [-3.786, -0.289, 14.118], [-2.362, 1.854, 13.895], [-8.71, -0.913, 14.014], [-3.269, 6.478, 14.225], [-4.392, -2.04, 14.144], [-6.62, 5.094, 14.234], [-4.86, 7.569, 14.16], [-4.929, 2.316, 14.459], [-9.67, 1.494, 14.311], [-9.366, 3.322, 14.684], [-6.382, 3.323, 14.77], [-0.546, 1.099, 14.748], [-4.955, 5.825, 14.662], [-5.197, 0.635, 14.819], [-7.216, -1.814, 14.872], [-2.264, 0.344, 14.814], [-8.165, 0.792, 15.008], [-3.407, 3.025, 14.97], [-2.021, 5.434, 15.093], [-3.344, 8.113, 15.056], [-5.912, -4.396, 15.059], [-5.522, -1.179, 15.284], [-7.312, -3.417, 15.629], [-3.335, 4.422, 16.21], [-4.438, 7.497, 16.546], [-6.396, 4.995, 16.666], [-7.994, 2.296, 16.194], [-1.68, 7.18, 16.663], [-3.864, -0.215, 16.617], [-5.544, -2.971, 16.756], [-7.019, -5.172, 16.609], [-1.121, -0.714, 16.409], [-5.112, 2.387, 16.768], [-6.984, -0.07, 16.669], [-8.895, -2.199, 16.292], [-2.178, 2.088, 16.538], [-6.096, 6.695, 17.343], [-5.443, -1.136, 17.141], [-7.141, -3.497, 17.392], [-0.739, 1.059, 17.179], [-2.582, -1.269, 17.323], [-6.623, 1.58, 17.246], [-8.43, -0.819, 17.46], [-1.981, 3.7, 17.402], [-3.682, 1.37, 17.332], [-7.854, 4.15, 17.296], [-9.58, 1.911, 17.314], [-3.248, 6.496, 17.503], [-4.911, 4.101, 17.21], [-4.709, 5.722, 18.305], [-4.051, -2.03, 18.094], [-5.826, -4.434, 19.055], [-9.431, 3.546, 18.124], [-3.123, 8.025, 19.027], [-5.357, 0.597, 18.879], [-7.065, -1.897, 18.952], [-0.614, 2.627, 18.106], [-2.546, 0.394, 18.896], [-6.7, 3.333, 18.978], [-8.271, 0.843, 19.126], [-1.926, 5.394, 18.416], [-3.54, 2.94, 18.907], [-5.672, -2.822, 19.844], [-6.839, -0.091, 19.795], [-8.518, -2.501, 19.888], [-2.307, 1.976, 19.929], [-3.997, -0.331, 19.752], [-8.069, 2.529, 19.997], [-1.751, 7.115, 19.956], [-3.479, 4.653, 19.73], [-5.187, 2.313, 19.701], [-7.336, -5.186, 19.732], [-1.024, -0.671, 19.726], [-4.672, 7.351, 19.911], [-6.418, 4.92, 19.8]]}}, {"contact_face": "(111)", "contact_strains_percent": [4.6, 4.6], "area_angstrom2": 55.8, "formula": "H35Ge56Pd46", "electron_barrier_eV": 0.54, "hole_barrier_eV": 0.11, "interface_energy_J_per_m2": -0.52, "rough_electron_barriers_at_the_semiconductors_upper_and_lower_faces_from_the_field_in_its_middle_eV": [0.44, 0.65], "depth_of_the_deepest_atom_whose_bonding_differs_from_the_bulks_angstrom": 4.1, "k_mesh": [4, 4, 1], "largest_force_eV_per_angstrom": 0.037, "relaxation_settled": true, "thickest_mixed_layer_angstrom": 2.5, "contact_atoms": 81, "contact_atoms_over_3.6_angstrom_from_the_semiconductors": 47, "structure_from_the_learned_potential": {"lattice_angstrom": [[8.027, 0.0, 0.0], [-4.013, 6.951, 0.0], [-1.316, -3.658, 37.068]], "species": ["Pd", "Pd", "Pd", "Pd", "Pd", "Pd", "Pd", "H", "H", "H", "H", "H", "H", "Ge", "Pd", "Pd", "Pd", "Pd", "Pd", "Ge", "Ge", "Pd", "H", "Ge", "Pd", "Pd", "Pd", "Ge", "Ge", "Ge", "Ge", "Ge", "Ge", "Ge", "Ge", "Ge", "Ge", "Ge", "Ge", "Ge", "Ge", "Ge", "Ge", "Ge", "Ge", "Ge", "Ge", "Ge", "Ge", "Ge", "Ge", "Ge", "Ge", "Ge", "Ge", "Ge", "Ge", "Ge", "Ge", "Ge", "Ge", "Ge", "Ge", "Ge", "Ge", "Ge", "Ge", "Ge", "Ge", "Ge", "Ge", "Ge", "Ge", "Ge", "Ge", "Pd", "Pd", "Ge", "Ge", "Ge", "Ge", "Pd", "Pd", "Pd", "Pd", "Pd", "Pd", "Pd", "H", "H", "H", "H", "H", "H", "H", "Pd", "Pd", "Pd", "Pd", "Pd", "Pd", "Pd", "H", "H", "H", "H", "H", "H", "H", "Pd", "Pd", "Pd", "Pd", "Pd", "Pd", "Pd", "H", "H", "H", "H", "H", "H", "H", "Pd", "Pd", "Pd", "Pd", "Pd", "Pd", "Pd", "H", "H", "H", "H", "H", "H", "H"], "cartesian_positions_angstrom": [[6.494, 1.132, -15.069], [4.14, 3.21, -15.191], [-0.506, 7.316, -15.194], [-1.069, 4.375, -14.861], [1.741, 5.135, -14.983], [4.49, 6.061, -14.755], [1.224, 2.215, -14.668], [5.854, 2.859, -14.703], [3.015, 1.928, -14.411], [0.588, 3.929, -14.144], [-1.786, 5.865, -14.124], [3.459, 4.638, -14.098], [1.099, 6.837, -14.402], [7.866, 1.1, -12.913], [5.667, 2.785, -12.835], [-1.846, 7.107, -12.792], [1.666, 6.782, -12.684], [2.967, 3.585, -12.679], [0.187, 3.653, -12.267], [-2.031, 4.496, -11.136], [3.989, 1.488, -11.657], [4.071, 6.052, -11.22], [0.182, 2.672, -10.758], [1.936, 4.824, -10.848], [-0.188, 6.138, -10.784], [1.768, 1.761, -10.522], [6.773, 1.59, -10.588], [-1.986, 3.468, -8.728], [4.036, 6.946, -8.849], [-0.004, 6.909, -8.492], [2.028, 3.536, -8.622], [4.059, 4.649, -7.812], [-0.015, 4.582, -7.756], [6.053, 1.133, -7.843], [1.983, 1.144, -7.836], [2.007, 1.158, -5.325], [0.0, 4.634, -5.325], [6.02, 1.158, -5.325], [4.013, 4.634, -5.325], [4.013, 2.317, -4.506], [2.007, 5.793, -4.506], [0.0, 2.317, -4.506], [-2.007, 5.793, -4.506], [4.013, 2.317, -2.048], [2.007, 5.793, -2.048], [0.0, 2.317, -2.048], [-2.007, 5.793, -2.048], [-2.007, 3.476, -1.229], [-4.013, 6.951, -1.229], [2.007, 3.476, -1.229], [0.0, 6.951, -1.229], [6.02, 3.476, 1.229], [4.013, 6.951, 1.229], [2.007, 3.476, 1.229], [0.0, 6.951, 1.229], [0.0, 4.634, 2.048], [2.007, 1.158, 2.048], [4.013, 4.634, 2.048], [6.02, 1.158, 2.048], [0.0, 4.634, 4.506], [2.007, 1.158, 4.506], [4.013, 4.634, 4.506], [6.02, 1.158, 4.506], [2.007, 5.793, 5.325], [4.013, 2.317, 5.325], [-2.007, 5.793, 5.325], [0.0, 2.317, 5.325], [-0.075, 2.279, 7.834], [3.988, 2.295, 7.775], [-2.012, 5.795, 7.815], [1.968, 5.799, 7.79], [1.949, 3.447, 8.593], [-2.057, 3.496, 8.674], [-0.006, -0.041, 8.686], [4.013, 0.014, 8.687], [2.381, 5.411, 10.368], [3.874, 2.775, 10.366], [1.524, 3.172, 11.161], [6.126, 3.646, 11.189], [0.286, 0.003, 11.194], [4.408, 0.205, 11.213], [-0.328, 2.141, 12.268], [0.065, 4.976, 12.243], [2.333, 1.008, 12.293], [5.322, 5.342, 12.679], [2.427, 6.668, 12.807], [4.961, 2.066, 12.805], [2.936, 3.93, 12.944], [4.638, 3.969, 14.009], [2.324, 5.252, 14.038], [6.627, 1.412, 13.946], [1.539, 2.695, 14.446], [-0.601, 4.89, 14.068], [3.968, 0.862, 14.285], [-2.967, 6.672, 14.357], [0.347, 1.328, 14.816], [-1.178, 6.45, 14.798], [0.989, 4.371, 14.978], [6.25, 3.546, 14.841], [5.51, 0.613, 15.208], [3.107, 2.279, 15.167], [3.971, 5.402, 15.196], [-0.291, 3.519, 16.025], [2.885, 4.224, 16.676], [0.507, 6.143, 16.65], [2.332, 1.212, 16.437], [5.535, 4.648, 16.193], [3.45, 6.91, 16.391], [5.108, 1.912, 16.525], [2.262, 5.843, 17.383], [-2.934, 7.063, 17.315], [6.845, 1.89, 17.315], [4.562, 3.628, 17.363], [3.866, 0.719, 17.473], [1.644, 3.02, 17.478], [-0.743, 4.867, 17.214], [0.866, 4.217, 18.638], [3.908, 5.543, 19.006], [5.728, 0.107, 18.795], [3.439, 2.467, 18.871], [-1.389, 6.349, 18.209], [0.494, 1.714, 18.121], [6.052, 3.043, 18.434], [3.313, 7.116, 19.79], [2.196, 1.364, 19.77], [-0.197, 3.177, 19.635], [5.642, 5.352, 19.579], [5.058, 2.086, 19.756], [3.055, 4.161, 19.83], [0.589, 5.944, 19.665], [2.023, 5.43, 20.662], [-2.957, 6.954, 20.4], [6.62, 1.646, 20.785], [4.745, 3.803, 20.526], [3.541, 1.034, 20.959], [1.689, 2.593, 21.189], [-0.769, 4.684, 20.502]]}, "structure_relaxed_in_r2scan": {"lattice_angstrom": [[8.027, 0.0, 0.0], [-4.013, 6.951, 0.0], [-1.332, -3.61, 37.047]], "species": ["Pd", "Pd", "Pd", "Pd", "Pd", "Pd", "Pd", "H", "H", "H", "H", "H", "H", "Ge", "Pd", "Pd", "Pd", "Pd", "Pd", "Ge", "Ge", "Pd", "H", "Ge", "Pd", "Pd", "Pd", "Ge", "Ge", "Ge", "Ge", "Ge", "Ge", "Ge", "Ge", "Ge", "Ge", "Ge", "Ge", "Ge", "Ge", "Ge", "Ge", "Ge", "Ge", "Ge", "Ge", "Ge", "Ge", "Ge", "Ge", "Ge", "Ge", "Ge", "Ge", "Ge", "Ge", "Ge", "Ge", "Ge", "Ge", "Ge", "Ge", "Ge", "Ge", "Ge", "Ge", "Ge", "Ge", "Ge", "Ge", "Ge", "Ge", "Ge", "Ge", "Pd", "Pd", "Ge", "Ge", "Ge", "Ge", "Pd", "Pd", "Pd", "Pd", "Pd", "Pd", "Pd", "H", "H", "H", "H", "H", "H", "H", "Pd", "Pd", "Pd", "Pd", "Pd", "Pd", "Pd", "H", "H", "H", "H", "H", "H", "H", "Pd", "Pd", "Pd", "Pd", "Pd", "Pd", "Pd", "H", "H", "H", "H", "H", "H", "H", "Pd", "Pd", "Pd", "Pd", "Pd", "Pd", "Pd", "H", "H", "H", "H", "H", "H", "H"], "cartesian_positions_angstrom": [[6.449, 1.06, -15.114], [4.138, 3.16, -15.206], [-0.478, 7.247, -15.17], [-1.041, 4.354, -14.842], [1.825, 5.089, -14.969], [4.565, 6.046, -14.812], [1.214, 2.236, -14.64], [5.845, 2.875, -14.708], [2.983, 1.874, -14.497], [0.606, 3.93, -14.185], [-1.709, 6.028, -14.205], [3.512, 4.53, -14.158], [1.125, 6.82, -14.359], [7.845, 1.028, -12.967], [5.705, 2.646, -12.887], [-1.838, 7.179, -12.793], [1.67, 6.681, -12.652], [3.069, 3.625, -12.593], [0.231, 3.657, -12.277], [-2.048, 4.381, -11.198], [4.04, 1.468, -11.605], [4.117, 6.049, -11.169], [0.288, 2.627, -10.766], [1.912, 4.864, -10.835], [-0.292, 6.133, -10.755], [1.839, 1.698, -10.448], [6.884, 1.605, -10.599], [-2.013, 3.485, -8.761], [4.018, 6.946, -8.815], [-0.022, 6.938, -8.475], [2.012, 3.594, -8.627], [4.053, 4.663, -7.798], [-0.054, 4.596, -7.758], [6.04, 1.152, -7.854], [1.959, 1.174, -7.829], [2.007, 1.158, -5.325], [0.0, 4.634, -5.325], [6.02, 1.158, -5.325], [4.013, 4.634, -5.325], [4.013, 2.317, -4.506], [2.007, 5.793, -4.506], [0.0, 2.317, -4.506], [-2.007, 5.793, -4.506], [4.013, 2.317, -2.048], [2.007, 5.793, -2.048], [0.0, 2.317, -2.048], [-2.007, 5.793, -2.048], [-2.007, 3.476, -1.229], [-4.013, 6.951, -1.229], [2.007, 3.476, -1.229], [0.0, 6.951, -1.229], [6.02, 3.476, 1.229], [4.013, 6.951, 1.229], [2.007, 3.476, 1.229], [0.0, 6.951, 1.229], [0.0, 4.634, 2.048], [2.007, 1.158, 2.048], [4.013, 4.634, 2.048], [6.02, 1.158, 2.048], [0.0, 4.634, 4.506], [2.007, 1.158, 4.506], [4.013, 4.634, 4.506], [6.02, 1.158, 4.506], [2.007, 5.793, 5.325], [4.013, 2.317, 5.325], [-2.007, 5.793, 5.325], [0.0, 2.317, 5.325], [-0.088, 2.284, 7.835], [3.986, 2.292, 7.772], [-2.014, 5.799, 7.82], [1.958, 5.821, 7.778], [1.95, 3.473, 8.573], [-2.068, 3.503, 8.68], [-0.009, -0.041, 8.678], [4.003, 0.019, 8.689], [2.35, 5.422, 10.386], [3.87, 2.815, 10.364], [1.487, 3.171, 11.13], [6.122, 3.635, 11.202], [0.255, -0.004, 11.196], [4.43, 0.189, 11.208], [-0.322, 2.143, 12.317], [0.042, 4.959, 12.242], [2.325, 1.003, 12.212], [5.318, 5.35, 12.677], [2.439, 6.649, 12.858], [4.956, 2.05, 12.831], [2.915, 3.887, 12.904], [4.647, 4.013, 13.998], [2.388, 5.235, 14.046], [6.491, 1.342, 13.857], [1.446, 2.638, 14.493], [-0.549, 4.894, 14.1], [3.953, 0.894, 14.348], [-2.966, 6.594, 14.428], [0.316, 1.238, 14.825], [-1.203, 6.42, 14.815], [1.006, 4.368, 14.966], [6.269, 3.509, 14.869], [5.463, 0.546, 15.247], [3.039, 2.261, 15.157], [3.96, 5.29, 15.192], [-0.256, 3.56, 15.996], [2.945, 4.193, 16.688], [0.61, 6.249, 16.568], [2.365, 1.125, 16.426], [5.447, 4.591, 16.103], [3.428, 6.999, 16.427], [5.12, 1.876, 16.55], [2.313, 5.826, 17.403], [-2.93, 7.021, 17.327], [6.871, 1.83, 17.325], [4.588, 3.555, 17.355], [3.848, 0.752, 17.485], [1.623, 3.016, 17.451], [-0.676, 4.886, 17.21], [0.694, 4.244, 18.385], [3.943, 5.601, 18.979], [5.771, 0.056, 18.79], [3.478, 2.321, 18.756], [-1.447, 6.358, 18.239], [0.493, 1.77, 18.269], [6.154, 3.017, 18.414], [3.329, 7.133, 19.801], [2.176, 1.38, 19.736], [-0.218, 3.184, 19.598], [5.658, 5.288, 19.551], [5.034, 2.06, 19.763], [3.066, 4.18, 19.794], [0.576, 5.969, 19.63], [1.986, 5.375, 20.539], [-3.078, 7.279, 20.672], [6.568, 1.662, 20.839], [4.764, 3.884, 20.42], [3.629, 1.202, 20.845], [1.696, 2.739, 21.192], [-0.835, 4.703, 20.495]]}}, {"contact_face": "(111)", "contact_strains_percent": [4.6, 4.6], "area_angstrom2": 55.8, "formula": "H35Ge56Pd45", "electron_barrier_eV": 0.56, "hole_barrier_eV": 0.09, "interface_energy_J_per_m2": -0.49, "rough_electron_barriers_at_the_semiconductors_upper_and_lower_faces_from_the_field_in_its_middle_eV": [0.42, 0.7], "depth_of_the_deepest_atom_whose_bonding_differs_from_the_bulks_angstrom": 4.1, "k_mesh": [4, 4, 1], "largest_force_eV_per_angstrom": 0.059, "relaxation_settled": true, "thickest_mixed_layer_angstrom": 2.0, "contact_atoms": 80, "contact_atoms_over_3.6_angstrom_from_the_semiconductors": 48, "structure_from_the_learned_potential": {"lattice_angstrom": [[8.027, 0.0, 0.0], [-4.013, 6.951, 0.0], [-1.767, 3.543, 36.946]], "species": ["Pd", "Pd", "Pd", "Pd", "Pd", "Pd", "Pd", "H", "H", "H", "H", "H", "H", "H", "Pd", "Pd", "Pd", "Pd", "Pd", "Pd", "Ge", "Ge", "Ge", "Ge", "Pd", "Pd", "Ge", "Ge", "Ge", "Ge", "Ge", "Ge", "Ge", "Ge", "Ge", "Ge", "Ge", "Ge", "Ge", "Ge", "Ge", "Ge", "Ge", "Ge", "Ge", "Ge", "Ge", "Ge", "Ge", "Ge", "Ge", "Ge", "Ge", "Ge", "Ge", "Ge", "Ge", "Ge", "Ge", "Ge", "Ge", "Ge", "Ge", "Ge", "Ge", "Ge", "Ge", "Ge", "Ge", "Ge", "Ge", "Ge", "Ge", "Ge", "Pd", "Pd", "Ge", "Ge", "Ge", "Ge", "Pd", "Pd", "Pd", "Pd", "Pd", "Pd", "Pd", "H", "H", "H", "H", "H", "H", "H", "Pd", "Pd", "Pd", "Pd", "Pd", "Pd", "Pd", "H", "H", "H", "H", "H", "H", "H", "Pd", "Pd", "Pd", "Pd", "Pd", "Pd", "Pd", "H", "H", "H", "H", "H", "H", "H", "Pd", "Pd", "Pd", "Pd", "Pd", "Pd", "Pd", "H", "H", "H", "H", "H", "H", "H"], "cartesian_positions_angstrom": [[-0.418, 5.322, -14.971], [4.276, 1.112, -14.981], [4.839, 4.327, -14.697], [2.578, 6.146, -14.83], [-0.996, 2.442, -14.706], [1.191, 0.463, -14.716], [1.947, 3.283, -14.73], [5.282, 2.65, -15.258], [-2.106, 5.757, -14.242], [2.544, 1.582, -14.164], [0.853, 6.515, -14.063], [7.419, 0.677, -14.059], [0.34, 3.748, -14.048], [2.802, 4.622, -13.743], [1.032, 5.006, -12.608], [5.99, 0.704, -12.571], [3.175, 1.718, -12.459], [-1.906, 5.958, -12.396], [0.409, 2.031, -12.364], [3.744, 4.501, -12.105], [-2.084, 3.293, -12.552], [0.019, -0.122, -11.27], [4.08, -0.171, -11.139], [1.926, 3.318, -10.983], [-0.687, 4.08, -10.681], [5.01, 2.3, -10.5], [-4.006, 6.952, -8.733], [-1.996, 3.536, -8.625], [0.054, 6.986, -8.644], [2.037, 3.454, -8.543], [6.078, 1.201, -7.818], [2.007, 1.114, -7.803], [4.033, 4.68, -7.787], [0.034, 4.665, -7.794], [2.007, 1.158, -5.325], [0.0, 4.634, -5.325], [6.02, 1.158, -5.325], [4.013, 4.634, -5.325], [4.013, 2.317, -4.506], [2.007, 5.793, -4.506], [0.0, 2.317, -4.506], [-2.007, 5.793, -4.506], [4.013, 2.317, -2.048], [2.007, 5.793, -2.048], [0.0, 2.317, -2.048], [-2.007, 5.793, -2.048], [-2.007, 3.476, -1.229], [-4.013, 6.951, -1.229], [2.007, 3.476, -1.229], [0.0, 6.951, -1.229], [6.02, 3.476, 1.229], [4.013, 6.951, 1.229], [2.007, 3.476, 1.229], [0.0, 6.951, 1.229], [0.0, 4.634, 2.048], [2.007, 1.158, 2.048], [4.013, 4.634, 2.048], [6.02, 1.158, 2.048], [0.0, 4.634, 4.506], [2.007, 1.158, 4.506], [4.013, 4.634, 4.506], [6.02, 1.158, 4.506], [2.007, 5.793, 5.325], [4.013, 2.317, 5.325], [-2.007, 5.793, 5.325], [0.0, 2.317, 5.325], [2.05, 5.777, 7.742], [4.006, 2.348, 7.806], [0.027, 2.323, 7.821], [-1.973, 5.755, 7.839], [4.029, 0.028, 8.602], [0.03, 0.005, 8.678], [6.026, 3.4, 8.711], [2.007, 3.49, 8.696], [1.904, 5.947, 10.224], [-2.322, 5.397, 10.471], [3.754, 0.112, 11.126], [5.959, 2.822, 11.181], [-0.006, 0.2, 11.225], [1.882, 3.512, 11.214], [3.722, 2.341, 12.291], [0.079, 2.351, 12.399], [5.872, 0.619, 12.518], [3.36, 5.142, 12.487], [0.454, 5.143, 12.544], [1.922, 0.136, 12.751], [-2.124, 4.278, 13.05], [4.207, 3.898, 13.618], [1.767, 6.312, 14.011], [-0.821, 5.352, 14.002], [3.567, 1.49, 14.173], [0.776, 0.506, 14.288], [6.503, 2.543, 14.382], [1.26, 3.558, 14.316], [0.036, 6.79, 14.839], [1.928, 1.98, 14.877], [7.107, 0.898, 15.015], [4.759, 2.69, 15.016], [2.331, 4.934, 15.038], [-0.345, 3.78, 15.08], [-2.785, 5.937, 15.242], [5.173, 1.563, 16.423], [2.804, -0.07, 16.258], [3.543, 6.095, 15.859], [2.72, 2.836, 16.337], [-0.176, 1.904, 16.403], [0.845, 5.047, 16.453], [-2.306, 4.612, 16.462], [4.159, 4.48, 17.393], [1.367, 3.508, 17.37], [6.369, 2.504, 17.435], [1.806, 6.439, 17.397], [-0.931, 5.458, 17.368], [3.507, 1.414, 17.265], [0.591, 0.651, 17.461], [4.696, 3.17, 18.557], [1.992, 1.43, 18.334], [7.184, 1.182, 18.495], [2.437, 4.816, 18.012], [-0.516, 3.842, 18.929], [0.3, 6.415, 18.419], [-2.769, 5.844, 19.066], [3.564, 6.148, 19.776], [0.643, 5.15, 19.772], [-2.18, 4.243, 19.764], [5.343, 1.122, 19.773], [2.395, 0.204, 19.7], [3.12, 3.057, 19.635], [0.088, 2.294, 19.771], [3.772, 4.467, 20.482], [1.459, 3.274, 20.646], [6.156, 2.16, 21.038], [1.756, 6.448, 20.368], [-0.951, 5.156, 20.848], [3.66, 1.433, 20.388], [1.036, 0.929, 20.622]]}, "structure_relaxed_in_r2scan": {"lattice_angstrom": [[8.027, 0.0, 0.0], [-4.013, 6.951, 0.0], [-1.754, 3.537, 36.884]], "species": ["Pd", "Pd", "Pd", "Pd", "Pd", "Pd", "Pd", "H", "H", "H", "H", "H", "H", "H", "Pd", "Pd", "Pd", "Pd", "Pd", "Pd", "Ge", "Ge", "Ge", "Ge", "Pd", "Pd", "Ge", "Ge", "Ge", "Ge", "Ge", "Ge", "Ge", "Ge", "Ge", "Ge", "Ge", "Ge", "Ge", "Ge", "Ge", "Ge", "Ge", "Ge", "Ge", "Ge", "Ge", "Ge", "Ge", "Ge", "Ge", "Ge", "Ge", "Ge", "Ge", "Ge", "Ge", "Ge", "Ge", "Ge", "Ge", "Ge", "Ge", "Ge", "Ge", "Ge", "Ge", "Ge", "Ge", "Ge", "Ge", "Ge", "Ge", "Ge", "Pd", "Pd", "Ge", "Ge", "Ge", "Ge", "Pd", "Pd", "Pd", "Pd", "Pd", "Pd", "Pd", "H", "H", "H", "H", "H", "H", "H", "Pd", "Pd", "Pd", "Pd", "Pd", "Pd", "Pd", "H", "H", "H", "H", "H", "H", "H", "Pd", "Pd", "Pd", "Pd", "Pd", "Pd", "Pd", "H", "H", "H", "H", "H", "H", "H", "Pd", "Pd", "Pd", "Pd", "Pd", "Pd", "Pd", "H", "H", "H", "H", "H", "H", "H"], "cartesian_positions_angstrom": [[-0.42, 5.437, -14.988], [4.307, 1.201, -14.935], [4.908, 4.339, -14.694], [2.58, 6.13, -14.833], [-0.92, 2.532, -14.688], [1.139, 0.465, -14.647], [2.029, 3.26, -14.685], [5.355, 2.698, -15.331], [-2.092, 5.795, -14.189], [2.551, 1.514, -14.186], [0.917, 6.539, -14.065], [7.328, 0.771, -14.133], [0.379, 3.878, -14.146], [2.686, 4.702, -13.684], [0.981, 5.01, -12.631], [5.964, 0.723, -12.576], [3.09, 1.688, -12.451], [-1.9, 5.926, -12.353], [0.382, 2.04, -12.268], [3.717, 4.476, -12.166], [-2.011, 3.307, -12.509], [-0.003, -0.151, -11.291], [4.077, -0.131, -11.099], [1.93, 3.351, -10.943], [-0.651, 4.1, -10.598], [4.925, 2.409, -10.545], [-3.995, 6.942, -8.753], [-1.999, 3.484, -8.601], [0.056, 6.976, -8.607], [2.062, 3.451, -8.516], [6.092, 1.17, -7.805], [2.006, 1.112, -7.805], [4.055, 4.678, -7.79], [0.036, 4.647, -7.803], [2.007, 1.158, -5.325], [0.0, 4.634, -5.325], [6.02, 1.158, -5.325], [4.013, 4.634, -5.325], [4.013, 2.317, -4.506], [2.007, 5.793, -4.506], [0.0, 2.317, -4.506], [-2.007, 5.793, -4.506], [4.013, 2.317, -2.048], [2.007, 5.793, -2.048], [0.0, 2.317, -2.048], [-2.007, 5.793, -2.048], [-2.007, 3.476, -1.229], [-4.013, 6.951, -1.229], [2.007, 3.476, -1.229], [0.0, 6.951, -1.229], [6.02, 3.476, 1.229], [4.013, 6.951, 1.229], [2.007, 3.476, 1.229], [0.0, 6.951, 1.229], [0.0, 4.634, 2.048], [2.007, 1.158, 2.048], [4.013, 4.634, 2.048], [6.02, 1.158, 2.048], [0.0, 4.634, 4.506], [2.007, 1.158, 4.506], [4.013, 4.634, 4.506], [6.02, 1.158, 4.506], [2.007, 5.793, 5.325], [4.013, 2.317, 5.325], [-2.007, 5.793, 5.325], [0.0, 2.317, 5.325], [2.009, 5.848, 7.739], [3.991, 2.372, 7.806], [-0.007, 2.408, 7.803], [-2.027, 5.8, 7.829], [3.972, 0.054, 8.615], [-0.002, 0.088, 8.61], [5.993, 3.449, 8.717], [1.997, 3.507, 8.691], [1.849, 5.7, 10.194], [-2.05, 5.232, 10.544], [3.816, 0.058, 11.12], [5.998, 2.769, 11.242], [0.046, 0.066, 11.116], [1.918, 3.395, 11.258], [3.779, 2.24, 12.376], [0.097, 2.255, 12.429], [5.967, 0.49, 12.414], [3.378, 5.05, 12.452], [0.484, 5.068, 12.583], [1.913, 0.066, 12.703], [-2.136, 4.217, 13.157], [4.185, 3.793, 13.568], [1.853, 6.538, 14.214], [-0.738, 5.226, 13.985], [3.554, 1.52, 14.293], [0.865, 0.578, 14.211], [6.452, 2.611, 14.466], [1.25, 3.607, 14.345], [0.055, 6.798, 14.802], [1.902, 1.984, 14.879], [7.042, 0.909, 15.016], [4.737, 2.705, 15.115], [2.385, 4.931, 15.022], [-0.317, 3.782, 15.158], [-2.74, 6.05, 15.272], [5.156, 1.497, 16.43], [2.88, -0.124, 16.247], [3.62, 6.029, 15.937], [2.708, 2.839, 16.324], [-0.207, 1.98, 16.325], [1.08, 4.954, 16.328], [-2.313, 4.667, 16.394], [4.156, 4.546, 17.349], [1.396, 3.539, 17.389], [6.354, 2.533, 17.471], [1.809, 6.452, 17.382], [-0.968, 5.456, 17.409], [3.512, 1.404, 17.273], [0.576, 0.751, 17.439], [4.691, 3.223, 18.501], [2.028, 1.389, 18.317], [7.146, 1.108, 18.595], [2.502, 4.945, 18.111], [-0.722, 3.618, 18.66], [0.312, 6.369, 18.408], [-2.738, 5.84, 19.116], [3.62, 6.17, 19.692], [0.689, 5.141, 19.78], [-2.176, 4.24, 19.754], [5.385, 1.103, 19.748], [2.44, 0.218, 19.694], [3.147, 3.073, 19.59], [0.066, 2.304, 19.75], [3.637, 4.527, 20.428], [1.429, 3.302, 20.481], [6.219, 2.15, 21.032], [1.341, 6.55, 20.685], [-0.886, 5.03, 20.773], [3.717, 1.459, 20.265], [1.096, 0.974, 20.62]]}}, {"contact_face": "(100)", "contact_strains_percent": [1.7, -2.1], "area_angstrom2": 83.7, "formula": "H66Ge84Pd73", "electron_barrier_eV": 0.63, "hole_barrier_eV": 0.02, "interface_energy_J_per_m2": -0.08, "depth_of_the_deepest_atom_whose_bonding_differs_from_the_bulks_angstrom": 4.1, "k_mesh": [4, 4, 1], "largest_force_eV_per_angstrom": 0.062, "relaxation_settled": true, "thickest_mixed_layer_angstrom": 2.9, "contact_atoms": 139, "contact_atoms_over_3.6_angstrom_from_the_semiconductors": 90, "structure_from_the_learned_potential": {"lattice_angstrom": [[-8.027, 0.0, 0.0], [2.007, -10.427, 0.0], [2.54, -1.826, 38.262]], "species": ["H", "H", "H", "H", "H", "H", "H", "Pd", "Pd", "Pd", "Pd", "Pd", "Pd", "Pd", "H", "Pd", "Pd", "H", "Pd", "H", "H", "H", "H", "H", "Ge", "H", "Pd", "Pd", "Pd", "Pd", "Pd", "Pd", "Pd", "Pd", "Ge", "H", "Ge", "Ge", "Pd", "H", "Ge", "Pd", "Ge", "Pd", "Pd", "Ge", "Ge", "Ge", "Ge", "Ge", "Ge", "Ge", "Ge", "Ge", "Ge", "Ge", "Ge", "Ge", "Ge", "Ge", "Ge", "Ge", "Ge", "Ge", "Ge", "Ge", "Ge", "Ge", "Ge", "Ge", "Ge", "Ge", "Ge", "Ge", "Ge", "Ge", "Ge", "Ge", "Ge", "Ge", "Ge", "Ge", "Ge", "Ge", "Ge", "Ge", "Ge", "Ge", "Ge", "Ge", "Ge", "Ge", "Ge", "Ge", "Ge", "Ge", "Ge", "Ge", "Ge", "Ge", "Ge", "Ge", "Ge", "Ge", "Ge", "Ge", "Ge", "Ge", "Ge", "Ge", "Ge", "Ge", "Ge", "Ge", "Ge", "Ge", "Ge", "Pd", "Ge", "Ge", "Ge", "Ge", "Ge", "Ge", "Pd", "Pd", "Pd", "Pd", "Pd", "Pd", "Pd", "Pd", "Pd", "Pd", "H", "H", "H", "H", "H", "H", "H", "H", "H", "Pd", "Pd", "Pd", "Pd", "Pd", "Pd", "Pd", "Pd", "Pd", "Pd", "H", "H", "H", "H", "H", "H", "H", "H", "H", "H", "Pd", "H", "Pd", "H", "Pd", "H", "Pd", "H", "Pd", "H", "Pd", "H", "Pd", "H", "Pd", "H", "Pd", "H", "Pd", "H", "Pd", "H", "Pd", "H", "Pd", "H", "Pd", "H", "Pd", "H", "Pd", "H", "Pd", "H", "Pd", "H", "Pd", "H", "Pd", "H", "Pd", "H", "Pd", "H", "Pd", "H", "Pd", "H", "Pd", "H", "Pd", "H", "Pd", "H", "Pd", "H", "Pd", "H", "Pd", "H"], "cartesian_positions_angstrom": [[0.378, -5.187, -15.441], [-2.448, -7.29, -15.371], [-6.35, -8.165, -15.247], [-4.305, -9.847, -15.171], [-3.859, -5.325, -14.998], [-2.14, -3.259, -15.215], [-3.973, -1.349, -14.961], [-6.018, -1.354, -14.957], [-4.055, -3.554, -14.915], [-0.082, -3.53, -14.931], [-2.048, -1.524, -14.768], [-4.057, -7.887, -14.76], [-1.928, -9.848, -14.707], [-6.119, -9.84, -14.7], [-0.11, -1.294, -14.646], [-1.965, -5.698, -14.784], [-6.092, -5.637, -14.676], [-0.061, -9.815, -14.585], [-0.012, -7.767, -14.613], [-5.05, -6.896, -13.673], [-0.978, -4.488, -13.747], [-1.263, -6.881, -13.709], [-2.868, -8.752, -13.628], [0.864, -6.597, -13.65], [-6.077, -3.366, -13.498], [-2.223, -1.544, -12.859], [-3.941, -5.646, -12.89], [0.211, -1.532, -12.79], [-4.162, -1.674, -12.722], [-0.004, -10.161, -12.504], [-3.965, -9.697, -12.372], [0.207, -4.957, -12.439], [-6.207, -7.862, -12.306], [-1.702, -7.945, -12.186], [-3.962, -3.74, -11.319], [-0.968, -4.271, -11.334], [-3.932, -7.457, -11.182], [-6.03, -10.112, -11.138], [-1.778, -2.648, -11.167], [0.054, -2.193, -11.125], [-1.974, -10.263, -11.085], [-6.227, -2.906, -11.045], [0.087, -6.873, -10.89], [-2.196, -5.486, -10.681], [-5.552, -5.621, -10.54], [-2.008, -3.432, -8.776], [-6.028, -3.496, -8.688], [-8.029, 0.0, -8.669], [-3.997, -6.967, -8.666], [-4.023, -0.045, -8.622], [-0.008, -6.984, -8.469], [-0.003, -2.335, -7.829], [-2.019, -5.745, -7.817], [-6.009, -5.794, -7.792], [-4.021, -2.372, -7.801], [-4.018, -9.286, -7.803], [-0.009, -9.325, -7.776], [0.0, -2.317, -5.325], [0.0, -9.268, -5.325], [-4.013, -2.317, -5.325], [-4.013, -9.268, -5.325], [-6.02, -5.793, -5.325], [-2.007, -5.793, -5.325], [-6.02, -1.158, -4.506], [-6.02, -8.11, -4.506], [-2.007, -1.158, -4.506], [-2.007, -8.11, -4.506], [-4.013, -4.634, -4.506], [0.0, -4.634, -4.506], [-6.02, -1.158, -2.048], [-6.02, -8.11, -2.048], [-2.007, -1.158, -2.048], [-2.007, -8.11, -2.048], [-4.013, -4.634, -2.048], [0.0, -4.634, -2.048], [-4.013, 0.0, -1.229], [-4.013, -6.951, -1.229], [0.0, 0.0, -1.229], [0.0, -6.951, -1.229], [-2.007, -3.476, -1.229], [-6.02, -3.476, -1.229], [-4.013, 0.0, 1.229], [-4.013, -6.951, 1.229], [0.0, 0.0, 1.229], [0.0, -6.951, 1.229], [-2.007, -3.476, 1.229], [-6.02, -3.476, 1.229], [0.0, -9.268, 2.048], [-2.007, -5.793, 2.048], [-4.013, -9.268, 2.048], [-6.02, -5.793, 2.048], [0.0, -2.317, 2.048], [-4.013, -2.317, 2.048], [0.0, -9.268, 4.506], [-2.007, -5.793, 4.506], [-4.013, -9.268, 4.506], [-6.02, -5.793, 4.506], [0.0, -2.317, 4.506], [-4.013, -2.317, 4.506], [-6.02, -8.11, 5.325], [0.0, -4.634, 5.325], [-2.007, -8.11, 5.325], [-4.013, -4.634, 5.325], [-6.02, -1.158, 5.325], [-2.007, -1.158, 5.325], [-5.963, -8.086, 7.747], [-1.971, -8.088, 7.754], [-0.15, -4.58, 7.799], [-1.983, -1.158, 7.841], [-5.995, -1.185, 7.871], [-4.12, -4.575, 7.796], [0.05, -6.925, 8.508], [-3.974, -6.912, 8.577], [-5.968, -10.367, 8.637], [-1.956, -10.372, 8.635], [-6.194, -3.521, 8.77], [-2.178, -3.441, 8.797], [-5.336, -5.003, 10.668], [0.381, -7.043, 10.908], [-3.667, -7.154, 10.997], [-5.644, -9.878, 11.03], [-1.648, -9.952, 11.044], [-3.352, -3.41, 11.131], [-7.345, -3.308, 11.191], [-5.696, -7.621, 12.224], [-1.574, -7.701, 12.173], [0.411, -9.696, 12.425], [-3.629, -9.625, 12.442], [0.451, -5.344, 12.644], [-3.437, -1.363, 12.593], [-3.323, -5.395, 12.65], [-7.56, -1.274, 12.651], [-1.42, -3.294, 12.678], [-5.459, -3.16, 12.776], [-1.528, -1.237, 12.689], [-5.667, -1.251, 12.895], [-1.462, -5.181, 12.911], [-6.473, -6.527, 13.692], [-4.74, -8.488, 13.66], [-2.537, -8.648, 13.68], [-0.399, -8.523, 13.674], [-4.336, -4.338, 13.771], [-6.545, -4.248, 13.818], [-3.492, -7.528, 14.708], [-1.431, -9.597, 14.703], [-5.577, -9.553, 14.766], [-5.444, -5.436, 14.789], [0.498, -7.45, 14.779], [-5.515, -1.168, 14.816], [-1.544, -5.435, 14.832], [-1.494, -1.229, 14.845], [-3.474, -3.245, 14.886], [0.459, -3.313, 14.906], [-3.474, -1.275, 15.049], [-7.63, -1.333, 15.107], [-1.485, -3.131, 15.156], [-1.706, -7.18, 15.198], [0.41, -9.889, 15.202], [-3.574, -5.732, 15.224], [0.159, -5.083, 15.323], [-3.814, -9.867, 15.272], [-5.188, -2.906, 15.366], [-5.859, -7.889, 15.388], [-1.524, -7.516, 16.985], [-5.67, -9.799, 17.292], [-1.503, -3.289, 17.014], [-5.549, -5.268, 17.236], [-3.493, -5.389, 16.983], [0.377, -7.303, 17.202], [-5.492, -7.434, 17.023], [-1.526, -9.395, 17.173], [0.497, -9.532, 16.994], [-5.509, -0.986, 17.294], [-3.543, -1.194, 16.988], [0.61, -3.106, 17.26], [-5.55, -3.371, 17.024], [-1.562, -5.278, 17.312], [0.465, -5.447, 17.003], [-3.646, -7.668, 17.27], [-3.506, -9.551, 16.974], [-1.684, -1.486, 17.332], [-7.494, -1.21, 16.973], [-3.488, -3.554, 17.289], [-3.53, -7.522, 19.157], [0.59, -9.762, 18.905], [-3.507, -3.303, 19.114], [0.385, -5.588, 19.328], [-5.523, -5.394, 19.128], [-1.404, -7.683, 18.994], [0.468, -7.448, 19.136], [-3.38, -9.409, 19.374], [-1.52, -9.516, 19.145], [-7.351, -0.978, 19.475], [-5.507, -1.208, 19.133], [-1.413, -3.509, 19.445], [0.479, -3.3, 19.137], [-3.434, -5.209, 19.382], [-1.536, -5.375, 19.15], [-5.395, -7.262, 19.03], [-5.563, -9.596, 19.115], [-3.508, -1.448, 18.884], [-1.567, -1.191, 19.12], [-5.665, -3.482, 19.37], [-5.546, -7.572, 21.232], [-1.404, -9.766, 21.042], [-5.564, -3.282, 21.235], [-1.683, -5.684, 21.377], [0.486, -5.442, 21.243], [-3.37, -7.696, 21.103], [-1.547, -7.486, 21.366], [-5.581, -9.457, 21.149], [-3.538, -9.547, 21.296], [-1.479, -1.179, 21.216], [-7.515, -1.187, 21.266], [-3.348, -3.552, 21.481], [-1.472, -3.213, 21.277], [-5.459, -5.122, 21.249], [-3.54, -5.36, 21.236], [0.662, -7.281, 21.035], [0.501, -9.634, 21.289], [-5.42, -1.414, 21.035], [-3.538, -1.172, 21.287], [0.474, -3.018, 21.025]]}, "structure_relaxed_in_r2scan": {"lattice_angstrom": [[-8.027, 0.0, 0.0], [2.007, -10.427, 0.0], [2.527, -1.876, 38.24]], "species": ["H", "H", "H", "H", "H", "H", "H", "Pd", "Pd", "Pd", "Pd", "Pd", "Pd", "Pd", "H", "Pd", "Pd", "H", "Pd", "H", "H", "H", "H", "H", "Ge", "H", "Pd", "Pd", "Pd", "Pd", "Pd", "Pd", "Pd", "Pd", "Ge", "H", "Ge", "Ge", "Pd", "H", "Ge", "Pd", "Ge", "Pd", "Pd", "Ge", "Ge", "Ge", "Ge", "Ge", "Ge", "Ge", "Ge", "Ge", "Ge", "Ge", "Ge", "Ge", "Ge", "Ge", "Ge", "Ge", "Ge", "Ge", "Ge", "Ge", "Ge", "Ge", "Ge", "Ge", "Ge", "Ge", "Ge", "Ge", "Ge", "Ge", "Ge", "Ge", "Ge", "Ge", "Ge", "Ge", "Ge", "Ge", "Ge", "Ge", "Ge", "Ge", "Ge", "Ge", "Ge", "Ge", "Ge", "Ge", "Ge", "Ge", "Ge", "Ge", "Ge", "Ge", "Ge", "Ge", "Ge", "Ge", "Ge", "Ge", "Ge", "Ge", "Ge", "Ge", "Ge", "Ge", "Ge", "Ge", "Ge", "Ge", "Ge", "Pd", "Ge", "Ge", "Ge", "Ge", "Ge", "Ge", "Pd", "Pd", "Pd", "Pd", "Pd", "Pd", "Pd", "Pd", "Pd", "Pd", "H", "H", "H", "H", "H", "H", "H", "H", "H", "Pd", "Pd", "Pd", "Pd", "Pd", "Pd", "Pd", "Pd", "Pd", "Pd", "H", "H", "H", "H", "H", "H", "H", "H", "H", "H", "Pd", "H", "Pd", "H", "Pd", "H", "Pd", "H", "Pd", "H", "Pd", "H", "Pd", "H", "Pd", "H", "Pd", "H", "Pd", "H", "Pd", "H", "Pd", "H", "Pd", "H", "Pd", "H", "Pd", "H", "Pd", "H", "Pd", "H", "Pd", "H", "Pd", "H", "Pd", "H", "Pd", "H", "Pd", "H", "Pd", "H", "Pd", "H", "Pd", "H", "Pd", "H", "Pd", "H", "Pd", "H", "Pd", "H", "Pd", "H"], "cartesian_positions_angstrom": [[0.344, -5.143, -15.402], [-2.505, -7.209, -15.408], [-6.311, -8.137, -15.236], [-4.323, -9.791, -15.164], [-3.728, -5.209, -14.733], [-2.141, -3.198, -15.227], [-3.99, -1.522, -15.028], [-5.995, -1.33, -14.93], [-4.052, -3.511, -14.882], [-0.1, -3.475, -14.913], [-2.066, -1.448, -14.804], [-4.06, -7.862, -14.766], [-1.927, -9.769, -14.727], [-6.117, -9.823, -14.748], [-0.075, -1.298, -14.672], [-1.92, -5.691, -14.725], [-6.113, -5.619, -14.69], [-0.051, -9.938, -14.618], [0.012, -7.741, -14.679], [-5.07, -6.879, -13.698], [-0.998, -4.419, -13.714], [-1.219, -6.9, -13.703], [-2.878, -8.755, -13.655], [0.896, -6.653, -13.661], [-6.09, -3.349, -13.485], [-2.303, -1.505, -12.883], [-3.997, -5.651, -12.913], [0.216, -1.458, -12.805], [-4.157, -1.606, -12.712], [-0.004, -10.14, -12.462], [-3.965, -9.668, -12.34], [0.17, -4.935, -12.472], [-6.238, -7.844, -12.31], [-1.705, -7.892, -12.187], [-3.976, -3.698, -11.35], [-1.028, -4.194, -11.409], [-3.947, -7.395, -11.116], [-6.039, -10.072, -11.081], [-1.791, -2.577, -11.185], [0.029, -2.158, -11.174], [-1.975, -10.215, -11.033], [-6.213, -2.766, -11.046], [0.081, -6.812, -10.856], [-2.199, -5.373, -10.759], [-5.622, -5.499, -10.63], [-2.002, -3.477, -8.781], [-6.022, -3.554, -8.708], [-8.022, -0.029, -8.634], [-4.0, -7.033, -8.63], [-4.022, -0.071, -8.584], [0.0, -7.032, -8.458], [0.007, -2.376, -7.851], [-2.017, -5.785, -7.824], [-6.004, -5.836, -7.786], [-4.022, -2.413, -7.821], [-4.015, -9.333, -7.768], [-0.004, -9.36, -7.76], [0.0, -2.317, -5.325], [0.0, -9.268, -5.325], [-4.013, -2.317, -5.325], [-4.013, -9.268, -5.325], [-6.02, -5.793, -5.325], [-2.007, -5.793, -5.325], [-6.02, -1.158, -4.506], [-6.02, -8.11, -4.506], [-2.007, -1.158, -4.506], [-2.007, -8.11, -4.506], [-4.013, -4.634, -4.506], [0.0, -4.634, -4.506], [-6.02, -1.158, -2.048], [-6.02, -8.11, -2.048], [-2.007, -1.158, -2.048], [-2.007, -8.11, -2.048], [-4.013, -4.634, -2.048], [0.0, -4.634, -2.048], [-4.013, 0.0, -1.229], [-4.013, -6.951, -1.229], [0.0, 0.0, -1.229], [0.0, -6.951, -1.229], [-2.007, -3.476, -1.229], [-6.02, -3.476, -1.229], [-4.013, 0.0, 1.229], [-4.013, -6.951, 1.229], [0.0, 0.0, 1.229], [0.0, -6.951, 1.229], [-2.007, -3.476, 1.229], [-6.02, -3.476, 1.229], [0.0, -9.268, 2.048], [-2.007, -5.793, 2.048], [-4.013, -9.268, 2.048], [-6.02, -5.793, 2.048], [0.0, -2.317, 2.048], [-4.013, -2.317, 2.048], [0.0, -9.268, 4.506], [-2.007, -5.793, 4.506], [-4.013, -9.268, 4.506], [-6.02, -5.793, 4.506], [0.0, -2.317, 4.506], [-4.013, -2.317, 4.506], [-6.02, -8.11, 5.325], [0.0, -4.634, 5.325], [-2.007, -8.11, 5.325], [-4.013, -4.634, 5.325], [-6.02, -1.158, 5.325], [-2.007, -1.158, 5.325], [-5.957, -8.076, 7.738], [-1.94, -8.088, 7.74], [-0.095, -4.57, 7.819], [-1.957, -1.141, 7.831], [-5.969, -1.158, 7.853], [-4.061, -4.58, 7.783], [0.065, -6.917, 8.525], [-3.943, -6.926, 8.528], [-5.945, -10.358, 8.612], [-1.936, -10.369, 8.607], [-6.112, -3.493, 8.723], [-2.13, -3.422, 8.768], [-5.307, -4.866, 10.706], [0.319, -7.109, 10.931], [-3.68, -7.057, 10.952], [-5.643, -9.856, 11.004], [-1.702, -9.986, 11.022], [-3.256, -3.396, 11.117], [-7.321, -3.342, 11.236], [-5.686, -7.58, 12.237], [-1.66, -7.76, 12.18], [0.399, -9.675, 12.376], [-3.666, -9.72, 12.489], [0.43, -5.391, 12.669], [-3.396, -1.376, 12.609], [-3.316, -5.367, 12.666], [-7.607, -1.287, 12.639], [-1.39, -3.312, 12.748], [-5.444, -3.143, 12.868], [-1.506, -1.135, 12.779], [-5.732, -1.236, 12.97], [-1.487, -5.125, 13.055], [-6.492, -6.546, 13.679], [-4.737, -8.474, 13.679], [-2.549, -8.759, 13.695], [-0.41, -8.51, 13.689], [-4.298, -4.375, 13.863], [-6.548, -4.236, 13.839], [-3.447, -7.55, 14.647], [-1.376, -9.617, 14.708], [-5.613, -9.517, 14.77], [-5.448, -5.433, 14.793], [0.483, -7.433, 14.808], [-5.536, -1.147, 14.844], [-1.562, -5.389, 14.902], [-1.468, -1.257, 14.898], [-3.483, -3.23, 14.952], [0.482, -3.339, 14.964], [-3.459, -1.205, 15.034], [-7.661, -1.36, 15.09], [-1.498, -3.122, 15.21], [-1.713, -7.145, 15.215], [0.466, -9.905, 15.242], [-3.842, -5.952, 15.376], [0.166, -5.118, 15.332], [-3.887, -9.869, 15.321], [-5.196, -2.868, 15.416], [-5.889, -7.87, 15.431], [-1.544, -7.486, 16.97], [-5.695, -9.776, 17.273], [-1.489, -3.282, 17.063], [-5.683, -5.216, 17.209], [-3.505, -5.39, 17.04], [0.458, -7.349, 17.247], [-5.503, -7.461, 17.046], [-1.474, -9.315, 17.042], [0.477, -9.53, 17.033], [-5.594, -1.004, 17.282], [-3.553, -1.191, 17.003], [0.577, -3.11, 17.27], [-5.544, -3.364, 17.06], [-1.596, -5.438, 17.195], [0.475, -5.455, 17.037], [-3.555, -7.677, 17.285], [-3.497, -9.536, 16.987], [-1.712, -1.493, 17.305], [-7.484, -1.202, 17.004], [-3.567, -3.555, 17.3], [-3.547, -7.547, 19.166], [0.523, -9.776, 18.954], [-3.52, -3.303, 19.12], [0.354, -5.559, 19.267], [-5.524, -5.397, 19.141], [-1.344, -7.706, 19.455], [0.473, -7.447, 19.151], [-3.425, -9.422, 19.269], [-1.523, -9.518, 19.148], [-7.395, -0.992, 19.403], [-5.502, -1.197, 19.148], [-1.424, -3.284, 19.357], [0.488, -3.297, 19.163], [-3.484, -5.216, 19.288], [-1.549, -5.386, 19.155], [-5.384, -7.263, 19.107], [-5.573, -9.605, 19.128], [-3.578, -1.37, 18.873], [-1.57, -1.225, 19.125], [-5.645, -3.474, 19.367], [-5.552, -7.559, 21.238], [-1.408, -9.767, 20.986], [-5.55, -3.292, 21.249], [-1.708, -5.668, 21.071], [0.472, -5.425, 21.231], [-3.37, -7.702, 21.155], [-1.546, -7.474, 21.316], [-5.605, -9.459, 21.116], [-3.549, -9.555, 21.295], [-1.464, -1.258, 21.319], [-7.543, -1.218, 21.237], [-3.403, -3.534, 21.462], [-1.504, -3.246, 21.27], [-5.473, -5.131, 21.184], [-3.55, -5.369, 21.22], [0.649, -7.223, 21.086], [0.495, -9.637, 21.28], [-5.418, -1.39, 21.018], [-3.536, -1.181, 21.285], [0.486, -3.08, 21.076]]}}], "notes_on_the_results": {"notes": ["at hole barriers under 0.02 eV the Fermi level is inside r²SCAN's own valence band, whose holes may hold the barrier up", "in all of its cells the two crystals have mixed, so the interface isn't abrupt: the barrier there is that of the mixed layer found, and not of the contact's own crystal and face, and the interface energy includes the heat of that reaction, as far as this thin cell and short search let it go", "the search could add or remove atoms at the chemical potentials given, as if from a reservoir, and the interface energy includes what that gained; had the two crystals been their only source, with pure elements left over, the same cells would give −0.27 J/m², or less if those elements reacted in turn"]}, "run_times": ["structure search with the learned potential PET-MAD, 4 runs (136 to 251 atoms): 614 to 1,537 s each on 16 vCPUs (AMD EPYC).", "r²SCAN relaxation in our DFT code (251 atoms): 1,718 s on 60 vCPUs (AMD EPYC).", "r²SCAN single point in our DFT code (251 atoms): 1,009 s on 60 vCPUs (AMD EPYC).", "r²SCAN relaxation in our DFT code, 3 runs (136 to 223 atoms): 287 to 608 s each on 16 vCPUs (AMD EPYC, Intel Xeon).", "r²SCAN single point in our DFT code, 2 runs (136 to 137 atoms): 280 to 287 s each on 16 vCPUs (Intel Xeon).", "r²SCAN single point in our DFT code (223 atoms): 392 s on 60 vCPUs (Intel Xeon)."]}